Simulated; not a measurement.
{"formula": "LiPbAuS2", "space_group": "P2/c", "property": "relaxed structure and formation energy", "method": {"name": "r²SCAN", "program": "dft", "known_error": "On compounds other than oxides and halides in our tests, it missed measured formation enthalpies by 0.06 eV per atom and volumes by 1.6% on average. Its competing phases and elements may have used any of our builds. Put on one zero, their energies agreed within 0.13 meV per atom in nine of ten, but about one magnetic run in fifty ended in another state."}, "notes": ["A learned potential took the relaxation's first steps, and DFT finished it. No distortion of lower symmetry was looked for, except any that an order of spins or orbitals brings, so the crystal may be unstable against one.", "The values with spin–orbit coupling rest on a further run, with no atom moved. All the others leave it out. In our tests on four compounds of Pb, formation energies lay 0.12 eV per atom below measured enthalpies on average without the coupling, and 0.03 below with it.", "The hull is built from a list of measured and predicted phases of these elements, in the same method. Most of those were relaxed by a learned potential and then loosely by DFT, which in a few left the potential's cell as it was.", "In our tests the cohesive energies of 22 transition metals missed by 0.4 eV per atom on average, and a compound carries its elements' errors in proportion.", "Without spin–orbit coupling, which lowers free atoms of Tl, Pb, Bi and Po, the cohesive energy is too high.", "The formation energy is relative to bcc Li, fcc Pb, fcc Au and orthorhombic S₈.", "Our list of phases has no other structure of this formula, so none was compared.", "Without spin–orbit coupling, the gap in r²SCAN of a compound of Pb, Bi or Po can be far wider than the real one, as it is in PbTe and Bi₂Te₃.", "With spin–orbit coupling a gap in r²SCAN is usually too narrow, so it needn't be nearer the real one than the gap without."], "values": {"formation_energy_eV_per_atom": -0.707, "energy_above_hull_meV_per_atom": 54, "cohesive_energy_eV_per_atom": 3.45, "band_gap_eV": 0.82, "gap_is_direct": false, "least_direct_gap_eV": 1.61, "density_g_per_cm3": 7.01, "volume_Å3_per_atom": 22.5, "magnetic_order": "none", "formation_energy_with_spin_orbit_eV_per_atom": -0.653, "band_gap_with_spin_orbit_eV": 0.61, "least_direct_gap_with_spin_orbit_eV": 1.37, "dimensions_of_bonding": 3, "is_polar": false, "nearest_neighbours_Å": {"Au–S": 2.3, "Li–S": 2.63, "Pb–S": 2.91}, "neighbours": {"Li": "4 S (2 at 2.63 and 2 at 2.73 Å) and 4 Au (2 at 2.91 and 2 at 2.99 Å)", "Pb": "6 S (2 at 2.91, 2 at 2.99 and 2 at 3.19 Å) [PbS₆ octahedron, angles 76 to 103°]", "Au": "2 S at 2.30 Å (180° apart) and 4 Li (2 at 2.91 and 2 at 2.99 Å)", "S": "1 Au at 2.30 Å, 2 Li at 2.63 and 2.73 Å and 3 Pb (1 at 2.91, 1 at 2.99 and 1 at 3.19 Å)"}, "shortest_distances_of_other_pairs_Å": {"Pb–Au": 3.58, "Au–Au": 3.6, "Li–Li": 3.6, "Li–Pb": 3.82, "Pb–Pb": 3.86}, "lowest_mixture_of_other_formulas": [{"formula": "LiAuS", "space_group": "Fddd", "share_of_atoms": 0.6, "formation_energy_eV_per_atom": -0.826, "structure_is_from": "the Materials Project"}, {"formula": "PbS", "space_group": "Fm-3m", "share_of_atoms": 0.4, "formation_energy_eV_per_atom": -0.666, "structure_is_from": "the Materials Project"}], "energy_above_that_mixture_meV_per_atom": 54}, "structure": {"cell": {"a": 6.847, "b": 4.673, "c": 7.2, "beta": 102.38}, "sites": [["Li", "2e", 0, 0.4885, 0.25], ["Pb", "2f", 0.5, 0.85, 0.25], ["Au", "2a", 0, 0, 0], ["S", "4g", 0.2657, 0.3115, 0.0398]], "relaxed_in": "r²SCAN", "before_relaxation": {"source": "a calculated one from the Alexandria database", "space_group": "P2/c", "cell": {"a": 6.88, "b": 4.681, "c": 7.277, "beta": 102.43}, "sites": [["Li", "2e", 0, 0.4897, 0.25], ["Pb", "2f", 0.5, 0.852, 0.25], ["Au", "2a", 0, 0, 0], ["S", "4g", 0.2665, 0.3139, 0.0375]]}}, "notes_on_the_results": {"notes": ["Through its 4 S, Li shares edges with 2 Li and 2 Pb, and corners with 8 Pb. Through its 6 S, Pb shares edges with 2 Li and 6 Pb, and corners with 8 Li. That count leaves out Au.", "No moments survive from a start with parallel spins.", "The band gap is indirect, from the zone-boundary point k = (0, 0.5, 0) to Γ. The least direct gap lies at Γ. Here k is in the reciprocal axes of the conventional cell."]}, "run_times": {"relaxation_and_ground_state": ["The learned potential PET-MAD, first guess at the structure, which DFT may not use (10 atoms): 15 s on 4 vCPUs (AMD EPYC).", "r²SCAN single point, 4 runs (10 atoms): from 5 s (54 k-points) to 20 s (192 k-points) on 4 vCPUs (Intel Xeon), summing to 55 s.", "r²SCAN relaxation (10 atoms, 80 k-points, 6 steps): 13 s on 16 vCPUs (Intel Xeon).", "r²SCAN single point with band energies (10 atoms, 120 k-points, bands at 171 k-points): 11 s on 16 vCPUs (Intel Xeon).", "r²SCAN single point with band energies (10 atoms, 120 k-points, bands at 10 k-points): 17 s on 4 vCPUs (Intel Xeon).", "r²SCAN+SOC single point with band energies, 2 runs (10 atoms, 54 k-points): 14 s (bands at 14 k-points) and 16 s (with a search for the band edges over many further k-points) on 16 vCPUs (Intel Xeon).", "Together these used 20 vCPU-minutes."]}}